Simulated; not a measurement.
{"formula": "Rb4As2S5", "space_group": "Cm", "property": "lattice thermal conductivity", "of": {"temperature_K": 300}, "method": {"name": "harmonic phonons by finite displacements in r²SCAN+rVV10", "program": "Our DFT code for the forces and phonopy 4.13 for the interpolation, with our own scripts for the force constants and sums", "known_error": "In our tests of r²SCAN, 11 of 136 crystals with a measured structure had an imaginary mode, and in 7 crystals whose lowest mode was at 20i to 73i cm⁻¹, VASP's lay within 9 cm⁻¹ of it."}, "notes": ["Wavevectors q are in the reciprocal axes of the conventional cell.", "The remaining notes are on the crystal's structure and ground state.", "The gap in r²SCAN+rVV10 is typically 20 to 30% too narrow, by our tests."], "caution": "Some of these results are doubtful; see the notes after them.", "structure": {"cell": {"a": 10.75, "b": 7.659, "c": 9.071, "beta": 105.29}, "sites": [["Rb", "2a", 0, 0, 0], ["Rb", "2a", 0.1317, 0, 0.5786], ["Rb", "2a", 0.3672, 0, 0.3328], ["Rb", "2a", 0.6913, 0, 0.6218], ["As", "2a", 0.4571, 0, 0.8592], ["As", "2a", 0.7204, 0, 0.2363], ["S", "2a", 0.68, 0, 0.9732], ["S", "4b", 0.1119, 0.2709, 0.2857], ["S", "4b", 0.4373, 0.223, 0.698]], "relaxed_in": "r²SCAN+rVV10", "starting_structure": "a calculated one from the Alexandria database"}, "values": {"conductivity_W_per_m_K": null}, "ground_state": {"method": "r²SCAN+rVV10", "program": "our DFT code", "energy_above_hull_meV_per_atom": 34, "magnetic_order": "none"}, "notes_on_the_results": {"notes": ["No conductivity was calculated, since the Boltzmann equation needs every phonon to be real.", "There are imaginary modes at 6 of the 6 wavevectors that were calculated. The lowest calculated mode is 27i cm⁻¹ at q = (1, 0, 1/2). It has 71% of its kinetic energy on S and 20% on Rb. S moves furthest. So the crystal would distort at 0 K, unless zero-point motion prevents it. Heat can make such a structure stable, which harmonic phonons can't show."]}, "run_times": {"this_property": ["Our DFT code, r²SCAN+rVV10 single point, 167 runs: from 6 s (11 atoms, 96 k-points) to 56 s (22 atoms, 48 k-points) on 16 vCPUs, summing to 56 min.", "Our DFT code, r²SCAN DFPT permittivity and Born charges with their ground state (11 atoms, 48 k-points, further k-points of its own for the field's response): 60 s on 16 vCPUs (AMD EPYC).", "phonopy, phonon spectrum and thermal properties from given force constants (11 atoms): 3 s on 4 vCPUs (AMD EPYC).", "phonopy, phonon density of states from given force constants (11 atoms): 2 s on 4 vCPUs (AMD EPYC).", "Together these used 15 vCPU-hours."]}}